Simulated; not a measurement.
{"formula": "Y2PtGeSi", "space_group": "C2/m", "property": "band gap", "method": {"name": "HSE06, without phonons or spin–orbit coupling", "program": "dft", "known_error": "In our tests HSE06 closed several narrow gaps, of up to 0.3 eV, and an optical one of 0.75 eV. A zero can also be false where the real crystal has a lower symmetry."}, "caution": "The crystal's structure or ground state is in some doubt; see the notes after the results.", "structure": {"cell": {"a": 10.414, "b": 4.281, "c": 10.345, "beta": 118.06}, "sites": [["Y", "4i", 0.0125, 0, 0.3297], ["Y", "4i", 0.1894, 0, 0.1112], ["Pt", "4i", 0.264, 0, 0.6523], ["Ge", "4i", 0.4795, 0, 0.1155], ["Si", "4i", 0.3608, 0, 0.4424]], "relaxed_in": "r²SCAN", "starting_structure": "a calculated one from the Open Quantum Materials Database"}, "values": {"band_gap_eV": 0.0}, "ground_state": {"method": "r²SCAN", "program": "dft", "energy_above_hull_meV_per_atom": 25, "band_gap_eV": 0.0, "band_gap_with_spin_orbit_eV": 0.0, "magnetic_order": "ferromagnetic"}, "notes_on_the_results": {"notes": ["Neither spin has a gap at the Fermi level in HSE06.", "The remaining notes are on the crystal's structure and ground state.", "DFT often gives a metal weak moments that the real one lacks, so this one's may not be real."]}, "run_times": {"this_property": ["HSE06 single point with band energies (10 atoms, 100 k-points, bands at 12 k-points, spin-polarised): 93 s on 16 vCPUs (AMD EPYC)."]}}